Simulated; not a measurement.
{"defect": "interstitial H", "place": "1.1 Å into the amorphous SiO₂ from interface 2, strained Si₀.₅Ge₀.₅(001) under SiO₂", "stack": "SiO₂ on strained Si₀.₅Ge₀.₅(001)", "series": ["interstitial H in a stack of SiO₂ on strained Si₀.₅Ge₀.₅(001), by its depth at interface 2, strained Si₀.₅Ge₀.₅(001) under SiO₂"], "model": "The clean cell has 208 atoms and is 10.9 × 10.9 Å in the plane. It repeats 18 Å of Si₀.₅Ge₀.₅ and 12 Å of amorphous SiO₂, with no vacuum. In the plane the Si₀.₅Ge₀.₅ has r²SCAN's lattice constant of Si (a = 5.444 Å). The alloy is ordered, but its atoms that bond to the film's anions are all Si, and so are those that bear H. Its band edges are those of a 16-atom cell, which in r²SCAN lay within 0.06 eV (about 10% of the gap) of the mean of six random 64-atom ones. The film is one small, fully bonded network of about 2.2 g/cm³, which stands in for the glass. The channel's atoms with one, two and three bonds to O number 2, 5 and 2 at interface 1, and 2, 5 and 0 at interface 2. The cell has the bonds of a model of SiO₂ on Si(001). That is one of 48 networks that were annealed by switching bonds under a model of springs, with six H atoms on chosen sorts of site. The learned potential PET-MAD relaxed the lowest, and r²SCAN chose among eight for a low energy, a clean gap, a small field in the channel and a usual density. The cell was aged until 47 anneals and pushes with PET-MAD proposed nothing that r²SCAN put 0.01 eV lower. r²SCAN then relaxed its atoms and its period. A real interface has many local structures, and this is only one. The disorder of so small a cell leaves a built-in field of about 0.5 V/nm in the film, in HSE06, which shifts its levels with depth.", "method": "Plane-wave PAW DFT in our DFT code, with waves that fade out about a cutoff of 510 eV and end at 561, the one k-point (¼, ¼, ¼) and 0.01 eV of Gaussian smearing. The meta-GGA r²SCAN and the screened hybrid HSE06 each relaxed all the atoms, at a fixed lattice. The learned potential PET-MAD, which knows no charge, relaxed 78 starts near this site and proposed 28 forms. Rough neutral single points, and then the relaxed states' orbitals, suggested which charges could be stable with the Fermi level between about -1.6 and 2.5 eV on HSE06's scale below. No charge past ±4 was tried, nor past ±2 in a cell that differs from the clean one only by an O atom or an added H. r²SCAN relaxed the likeliest forms, and some that were built by rule, with the charge +1, 0 or −1. In each charge that it held, it also relaxed any new form among the lowest two that another learned potential found from those forms and 32 or more distortions. That search had two rounds, whose starts and forms are counted together, repeats included. The second had more and other distortions, and handed up to twice as many forms to r²SCAN. HSE06 relaxed the lowest of them and further starts, with the charge +1, 0 or −1. Each charge's lowest state was then solved again, in every functional, with a free spin and a search for lower electronic states. A charge counts only if it stays at the defect. Its periodic images are removed by this study's own solution of Komsa and Pasquarello's model, with a Gaussian charge and a fitted dipole between layers of calculated permittivity, lined up at the far atoms. As a check, HSE06 relaxed each state again in a cell of twice the area, without that search. A layer's band edges are calculated apart, in the same functional on a k-mesh, and lined up by the potential at its inner atoms. They are the bulk material's, and lack a thin layer's confinement, though a monolayer's are those of the lone sheet. A crystal's have r²SCAN's shift from spin–orbit coupling, which nothing else has, and a glass's lie in the tails of its bands. No energy has vibrations or temperature.", "known_errors": "Against 10 measured levels of dangling bonds at Si and SiC under SiO₂, HSE06 was 0.58 eV off on average (28% of the gap). That failed our check, as it did no better between like cases than predicting no change. On Si its +1/0 levels were on average 0.31 eV too low (28%), and its 0/−1 levels 0.13 eV too high (12%). On SiC those of a C adatom over a second-layer C, which may not be the measured centre, were 2.01 eV too high (62%). Against 46 measured levels of main-group defects in bulk crystals, placed in the middle of such stacks' channels, HSE06 gave a value for 43, and was 0.13 eV off on average (7% of the gap). That missed our marks, but beat predicting no change between like cases. Against 24 measured levels of transition metals placed likewise, HSE06 was 0.18 eV off on average (13% of the gap). That passed our check. Against 9 measured levels in insulators, which are less surely assigned, HSE06 gave a value for 7, and was 0.54 eV off on average (8% of the insulator's calculated gap), mostly too low. That missed our marks, but beat predicting no change between like cases. Against 36 measured valence offsets at insulators, HSE06 was 0.73 eV off on average (36% of their size), mostly too low. That missed our marks, but beat predicting no change between like cases. HSE06's isotropic hyperfine couplings were a median of 22% from 9 measured ones. That missed our marks, but beat predicting no change between like cases. This stack's HSE06 barrier for electrons from Si₀.₅Ge₀.₅ into amorphous SiO₂, as a mean over its interfaces, is 0.70 eV (23%) under one laboratory's measurement. A 4×4 k-mesh moved r²SCAN's formation energies of seven defects by up to 0.03 eV (about 1%) in a stack on Si that is 12 Å wide, and a Si vacancy's by 0.18 eV (about 5%) in one of 11 Å. The search for forms had one round unless the method says two, and it can miss a lower one, above all in a glass. After one round, a harder search put some charge over 0.1 eV lower in r²SCAN in 18 of 70 random defects, by 0.55 eV on average (19% of those formation energies) and up to 1.3. After two, a third round did so in 8 of 50 others, by 0.47 eV on average (23% of those formation energies) and up to 1.0. A state with fewer than two unpaired electrons had our DFT code's light search for lower electronic states, and its standard one lowered none of 180 such states. In 139 defects, VASP's r²SCAN levels on the same structures differed by 0.02 eV on average (0.8% of the first layer's HSE06 gap).", "notes": ["In HSE06's charge 0 the defect's rebonding has left Ge11 short of a bond, about 5 Å away and 2.0 Å into the Si₀.₅Ge₀.₅ from interface 2, strained Si₀.₅Ge₀.₅(001) under SiO₂. In charge 0 an unpaired electron is centred there. In HSE06's charge −1 the defect's rebonding has left Ge20 short of a bond, about 4 Å away and 3.2 Å into the Si₀.₅Ge₀.₅ from interface 2, strained Si₀.₅Ge₀.₅(001) under SiO₂. A carrier on such an atom counts as staying at the defect, but the place given and the model of the images don't follow it there. ", "The defect may have further levels in its own layer's wider gap, since a charge whose orbital lies in the bands of Si₀.₅Ge₀.₅ can't be kept on it here.", "In charge +1 it lies 1.1 Å into the Si₀.₅Ge₀.₅ from interface 2, strained Si₀.₅Ge₀.₅(001) under SiO₂.", "In charge −1 it lies 0.5 Å into the Si₀.₅Ge₀.₅ from interface 2, strained Si₀.₅Ge₀.₅(001) under SiO₂."], "conventions": "Edges, levels and orbitals count from each functional's own valence edge of Si₀.₅Ge₀.₅, where that layer comes nearest to the defect. A formation energy has the Fermi level there, and exchanges atoms with H₂ molecules. Atoms keep their numbers in the clean stack. The near atoms' places count from the defect's centre, with z across the layers. Each is at its periodic image nearest that, so a bond may cross the cell's edge. An IAO charge is an atom's charge in our DFT code's intrinsic atomic orbitals. A distortion includes any shift of whole layers against each other, which so small a cell can exaggerate.", "band_edges_eV": {"HSE06": {"Si₀.₅Ge₀.₅": {"valence": 0.0, "conduction": 0.74}, "amorphous SiO₂": {"valence": -4.61, "conduction": 2.86}}, "HISS": {"Si₀.₅Ge₀.₅": {"valence": 0.0, "conduction": 0.98}, "amorphous SiO₂": {"valence": -5.14, "conduction": 3.4}}, "TASK": {"Si₀.₅Ge₀.₅": {"valence": 0.0, "conduction": 0.72}, "amorphous SiO₂": {"valence": -4.37, "conduction": 4.13}}, "r²SCAN": {"Si₀.₅Ge₀.₅": {"valence": 0.0, "conduction": 0.42}, "amorphous SiO₂": {"valence": -3.98, "conduction": 2.38}}, "G₀W₀ from HSE06, in the bulk crystal, on HSE06's scale, with no like correction to the defect's levels": {"known_error": "G₀W₀'s edges aren't shown to be better than the hybrids'. It has no vertex terms or vibrations, its gap of Si is 1.41 eV, or 26% over the 1.12 measured at room temperature, and a start from r²SCAN made seven crystals' gaps 6 to 15% narrower.", "Si₀.₅Ge₀.₅": {"valence": -0.55, "conduction": 0.43}}}, "lowest held charges as the Fermi level rises through the gap of Si₀.₅Ge₀.₅": {"HSE06": ["+1", "0", "−1"], "HISS": ["+1", "0", "−1"], "TASK": ["0", "−1"], "r²SCAN": ["0", "−1"]}, "charge_transition_levels": [{"charges": "+1/0", "eV": {"HSE06": 0.17, "HISS": 0.35, "TASK": -0.06, "r²SCAN": -0.14}, "against Si₀.₅Ge₀.₅": {"in the gap": ["HSE06", "HISS"], "under the valence edge": ["TASK", "r²SCAN"]}, "in_HSE06": {"both_charges_can_be_the_lowest": true, "mass_weighted_distortion_angstrom_root_u": 7.0, "note": "The two charges differ in their bonds, so the distortion and any relaxation energy include that rebonding, which may have a barrier.", "from the edges of Si₀.₅Ge₀.₅, eV": {"over_valence": 0.17, "under_conduction": 0.57}, "from the edges of amorphous SiO₂, eV": {"over_valence": 4.78, "under_conduction": 2.7}, "eV in a cell of twice the area": 0.25}}, {"charges": "0/−1", "eV": {"HSE06": 0.27, "HISS": 0.52, "r²SCAN": 0.13}, "against Si₀.₅Ge₀.₅": {"in the gap": ["HSE06", "HISS", "TASK", "r²SCAN"]}, "in_HSE06": {"both_charges_can_be_the_lowest": true, "mass_weighted_distortion_angstrom_root_u": 7.4, "note": "The two charges differ in their bonds, so the distortion and any relaxation energy include that rebonding, which may have a barrier.", "from the edges of Si₀.₅Ge₀.₅, eV": {"over_valence": 0.27, "under_conduction": 0.47}, "from the edges of amorphous SiO₂, eV": {"over_valence": 4.88, "under_conduction": 2.59}, "at the fixed atoms of charge 0": {"vertical_level_eV": 0.65, "relaxation_energy_eV": 0.39}, "eV in a cell of twice the area": 0.25}}], "U = E(q+1) + E(q−1) − 2E(q), in eV, by q": {"0": {"HSE06": 0.1, "HISS": 0.18, "TASK": 0.21, "r²SCAN": 0.27}}, "charge_states": [{"charge": "+1", "formation_energy_eV": {"HSE06": 1.0, "HISS": 0.85, "r²SCAN": 1.14}, "in_HSE06": {"net_spin_moment_mu_B": 0, "atoms": [{"atom": "H209", "bonds_angstrom": {"Si12": 1.609, "Si3": 1.648}, "bond_angles_degrees": [150.6], "iao_charge": -0.17}, {"atom": "Si3", "bonds_angstrom": {"O205": 1.611, "O160": 1.612, "H209": 1.648, "Ge11": 2.348}, "bond_angles_degrees": [96.8, 103.4, 104.3, 115.8, 115.9, 116.6], "iao_charge": 1.31, "iao_charge_in_the_clean_stack": 1.09}, {"atom": "Si12", "bonds_angstrom": {"H209": 1.609, "Si17": 2.348, "Si2": 2.368, "Ge20": 2.398}, "bond_angles_degrees": [100.7, 104.9, 108.2, 108.6, 111.7, 121.5], "iao_charge": 0.14, "iao_charge_in_the_clean_stack": -0.15}], "new_bonds_angstrom": {"Si3–H209": 1.65, "Si12–H209": 1.61}, "broken_bonds_angstrom": {"Si3–Si12": 3.15}, "largest_move_of_a_host_atom_angstrom": {"within 5 Å": 0.42, "beyond": 0.1}, "included_correction_for_periodic_images_eV": 0.04, "near_atoms_angstrom": {"H209": [-0.98, -0.06, 2.13], "O160": [-2.24, 0.68, 0.17], "O167": [1.81, 0.67, -1.42], "O175": [2.15, -0.79, 0.75], "O205": [-0.16, 2.16, 1.16], "Si3": [-1.52, 1.35, 1.45], "Si128": [2.42, -0.72, -0.87], "O207": [-1.97, -1.4, -1.36], "Si2": [1.44, -1.94, 1.69], "O151": [-0.34, 2.23, -1.92], "O181": [1.69, -2.01, -1.53], "Si130": [0.96, 1.49, -2.55], "Si139": [-3.04, -0.61, -0.46], "O187": [0.87, -3.07, 0.66], "Si12": [-0.04, -0.84, 3.17], "Si133": [0.99, -3.35, -0.94], "O164": [0.48, 0.38, -3.62], "Ge20": [1.22, 0.78, 4.42], "Ge11": [-2.94, 2.27, 3.07], "Si17": [-1.52, -2.04, 4.54]}}, "change of HSE06's formation energy in a cell of twice the area, eV": 0.01, "higher_forms_without_the_electronic_search": {"HSE06": [{"eV_higher": 0.23, "net_spin_moment_mu_B": 0, "new_bonds_angstrom": {"Si3–H209": 1.47}, "broken_bonds_angstrom": {"Si3–Ge11": 3.54}}], "r²SCAN": [{"eV_higher": 0.11, "net_spin_moment_mu_B": 0, "new_bonds_angstrom": {"O205–H209": 1.01}}, {"eV_higher": 0.47, "net_spin_moment_mu_B": 0, "new_bonds_angstrom": {"O160–H209": 1.0}}, {"eV_higher": 0.55, "net_spin_moment_mu_B": 0, "new_bonds_angstrom": {"O175–H209": 0.98}}]}}, {"charge": "0", "formation_energy_eV": {"HSE06": 1.17, "HISS": 1.2, "r²SCAN": 1.0}, "in_HSE06": {"net_spin_moment_mu_B": 1, "atoms": [{"atom": "H209", "bonds_angstrom": {"Si3": 1.472}, "iao_charge": -0.18}, {"atom": "Ge11", "bonds_angstrom": {"Si19": 2.387, "Si8": 2.409, "Ge24": 2.417}, "bond_angles_degrees": [96.0, 106.2, 123.0], "iao_charge": -0.13, "iao_charge_in_the_clean_stack": -0.2}, {"atom": "Si3", "bonds_angstrom": {"H209": 1.472, "O205": 1.638, "O160": 1.656, "Si12": 2.394}, "bond_angles_degrees": [99.8, 100.8, 106.8, 109.7, 115.7, 121.2], "iao_charge": 1.15, "iao_charge_in_the_clean_stack": 1.09}], "new_bonds_angstrom": {"Si3–H209": 1.47}, "broken_bonds_angstrom": {"Si3–Ge11": 3.27}, "largest_move_of_a_host_atom_angstrom": {"within 5 Å": 0.9, "beyond": 0.07}, "hirshfeld_spins": {"Ge11": 0.43}, "hyperfine_couplings_MHz": [{"atom": "Ge11", "isotope": "Ge-73", "isotropic": -97.4, "principal_values": [-145.5, -74.1, -72.7]}, {"atom": "Si19", "isotope": "Si-29", "isotropic": -16.3, "principal_values": [-25.9, -12.8, -10.2]}, {"atom": "Si14", "isotope": "Si-29", "isotropic": -6.1, "principal_values": [-17.6, -0.8, 0.1]}, {"atom": "Si8", "isotope": "Si-29", "isotropic": 6.7, "principal_values": [-10.2, 14.6, 15.7]}], "localised_orbitals": [{"eV": 0.71, "spin": "down", "filling": 0.0, "share_on_the_near_atoms": 0.62, "largest_shares": {"Ge11": 0.33, "Si8": 0.07, "Si19": 0.06}}], "included_correction_for_periodic_images_eV": 0.0, "near_atoms_angstrom": {"H209": [0.0, 0.0, 0.0], "Si3": [-0.8, 0.68, 1.03], "O160": [-2.32, 0.58, 0.36], "O167": [1.91, 0.68, -1.42], "O205": [-0.19, 2.2, 1.17], "O175": [2.26, -0.83, 0.78], "Si128": [2.47, -0.73, -0.83], "O207": [-1.98, -1.4, -1.34], "O151": [-0.31, 2.19, -1.89], "Si2": [1.42, -1.89, 1.73], "Si12": [-0.2, -0.62, 2.95], "O181": [1.7, -1.99, -1.51], "Si130": [1.0, 1.47, -2.52], "Si139": [-3.06, -0.64, -0.41], "O187": [0.86, -3.03, 0.67], "Si133": [1.0, -3.33, -0.91], "O164": [0.51, 0.36, -3.59], "Ge11": [-2.9, 2.14, 3.07], "Si19": [-1.53, 3.49, 4.49], "Si8": [-4.74, 3.03, 1.8], "Ge24": [-4.24, 0.76, 4.53]}}, "change of HSE06's formation energy in a cell of twice the area, eV": 0.09, "higher_forms_without_the_electronic_search": {"r²SCAN": [{"eV_higher": 0.36, "net_spin_moment_mu_B": 1, "new_bonds_angstrom": {"Si12–H209": 1.53}, "broken_bonds_angstrom": {"Si12–Ge20": 2.88}}, {"eV_higher": 1.01, "net_spin_moment_mu_B": 1, "new_bonds_angstrom": {"O205–H209": 0.97}, "broken_bonds_angstrom": {"Si4–O205": 2.95}}, {"eV_higher": 1.09, "net_spin_moment_mu_B": 1, "new_bonds_angstrom": {"O205–H209": 0.97}, "broken_bonds_angstrom": {"Si3–O205": 2.88}}]}}, {"charge": "−1", "formation_energy_eV": {"HSE06": 1.44, "HISS": 1.72, "r²SCAN": 1.13}, "in_HSE06": {"net_spin_moment_mu_B": 0, "atoms": [{"atom": "H209", "bonds_angstrom": {"Si12": 1.53}, "iao_charge": -0.18}, {"atom": "Si12", "bonds_angstrom": {"H209": 1.53, "Si2": 2.344, "Si3": 2.358, "Si17": 2.376}, "bond_angles_degrees": [91.2, 91.6, 93.2, 116.7, 120.0, 123.0], "iao_charge": -0.04, "iao_charge_in_the_clean_stack": -0.15}, {"atom": "Ge20", "bonds_angstrom": {"Si28": 2.427, "Ge31": 2.45, "Ge15": 2.489}, "bond_angles_degrees": [98.8, 101.1, 103.5], "iao_charge": -0.24, "iao_charge_in_the_clean_stack": -0.05}], "new_bonds_angstrom": {"Si12–H209": 1.53}, "broken_bonds_angstrom": {"Si12–Ge20": 2.83}, "largest_move_of_a_host_atom_angstrom": {"within 5 Å": 0.63, "beyond": 0.13}, "included_correction_for_periodic_images_eV": 0.0, "near_atoms_angstrom": {"Si3": [-1.35, 1.07, 1.6], "O160": [-2.25, 0.64, 0.27], "O167": [1.84, 0.62, -1.43], "O205": [-0.17, 2.15, 1.2], "O175": [2.23, -0.85, 0.73], "O207": [-1.93, -1.45, -1.27], "Si128": [2.49, -0.76, -0.87], "Si12": [-0.55, -0.95, 2.52], "H209": [-1.42, -1.78, 1.56], "Si2": [1.4, -1.94, 1.67], "O151": [-0.33, 2.19, -1.91], "Si130": [0.98, 1.47, -2.52], "Si139": [-3.02, -0.61, -0.4], "O181": [1.79, -2.06, -1.56], "O187": [1.03, -3.17, 0.63], "O164": [0.51, 0.39, -3.64], "Si133": [1.09, -3.4, -0.96], "Ge20": [1.03, 0.59, 4.28], "Ge15": [2.56, 2.14, 3.07], "Si17": [-1.49, -1.96, 4.45], "Si28": [-0.09, 2.13, 5.8], "Ge31": [2.5, -0.52, 5.89]}}, "change of HSE06's formation energy in a cell of twice the area, eV": 0.08, "higher_forms_without_the_electronic_search": {"HSE06": [{"eV_higher": 0.04, "net_spin_moment_mu_B": 0, "new_bonds_angstrom": {"Si3–H209": 1.51}}], "r²SCAN": [{"eV_higher": 0.11, "net_spin_moment_mu_B": 0, "new_bonds_angstrom": {"Si2–H209": 1.53}}, {"eV_higher": 0.32, "net_spin_moment_mu_B": 0, "new_bonds_angstrom": {"Si4–H209": 1.5}}, {"eV_higher": 0.88, "net_spin_moment_mu_B": 0, "new_bonds_angstrom": {"Si139–H209": 1.57}}, {"eV_higher": 1.31, "net_spin_moment_mu_B": 0, "new_bonds_angstrom": {"O205–H209": 0.97}, "broken_bonds_angstrom": {"Si4–O205": 3.52}}, {"eV_higher": 1.43, "net_spin_moment_mu_B": 0, "new_bonds_angstrom": {"O205–H209": 0.97}, "broken_bonds_angstrom": {"Si3–O205": 3.38}}]}}], "agreement_of_the_functionals": {"formation_energies_of_one_sign": "3 of 3"}, "run_times": ["r²SCAN relaxation in our DFT code (208 atoms): 57 s on 16 vCPUs (AMD EPYC).", "search of the defect's forms with the learned potential PET-MAD, 2 runs (209 atoms): 532 to 602 s each on 16 vCPUs (AMD EPYC).", "r²SCAN single point with a search for lower states in our DFT code (208 atoms): 113 s on 16 vCPUs (AMD EPYC).", "r²SCAN rough single points on the proposed forms in our DFT code, 5 runs (209 atoms): 52 to 144 s each on 16 vCPUs (AMD EPYC, Intel Xeon, Intel Xeon 6975P-C).", "r²SCAN relaxation in our DFT code, 28 runs (209 atoms): 11 to 27 s each on one H100.", "relaxations with a learned potential, and not DFT, 6 runs (209 atoms): 3 to 12 s each on one shared H100.", "r²SCAN single point with a search for lower states in our DFT code, 4 runs (209 atoms): 11 to 13 s each on one H100.", "HSE06 relaxation in our DFT code (208 atoms): 292 s on 16 vCPUs (AMD EPYC).", "HSE06 single point with a search for lower states in our DFT code (208 atoms): 31 s on one H200.", "HSE06 relaxation in our DFT code, 8 runs (209 to 417 atoms): 15 to 68 s each on one H100.", "HSE06 single point with a search for lower states in our DFT code, 5 runs (209 atoms): 33 to 66 s each on one H100.", "HISS single point with a search for lower states in our DFT code, 4 runs (208 to 209 atoms): 47 to 64 s each on one H100.", "TASK single point with a search for lower states in our DFT code, 3 runs (209 atoms): 14 to 16 s each on one H100.", "TASK single point with a search for lower states in our DFT code (208 atoms): 99 s on 16 vCPUs (AMD EPYC).", "HSE06 relaxation in our DFT code (416 atoms): 37 s on one H200."]}